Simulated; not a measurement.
{"formula": "GdNbO4", "space_group": "I4_1/a", "property": "electric field gradients and quadrupole couplings", "method": {"name": "r²SCAN", "program": "dft", "known_error": "In our tests on 74 crystals, none a known magnet or with a U, 83 quadrupole couplings lay typically 10% from the measured ones, but small ones can be far off, and in four salts with nearly degenerate d orbitals Fe's Mössbauer splittings were mostly 1.6 to 3 times too large."}, "notes": ["The gradients are for atoms at rest. Vzz is the tensor's principal value of largest size. A coupling is the size of eQVzz/h, for the isotope's tabulated quadrupole moment Q (Stone, IAEA, INDC(NDS)-0833, 2021).", "Spin–orbit coupling is left out, which can move the gradients at and beside Gd. In our tests it moved some heavy elements' by next to nothing, and Bi's in Bi₂Se₃ by over half.", "The gradient at Gd is less sure than the known error says: in our tests on three metals, Gd's was 0.4 to 1.6 times the measured one.", "The gradients are those of the magnetic state, whose order, uneven filling of the orbitals or slight distortion can give a site a gradient or an asymmetry that the structure's symmetry forbids. Where it makes a site's atoms differ, the largest is given. An NQR line leaves out the hyperfine field of that order, which would split it.", "The remaining notes are on the crystal's structure and ground state.", "In a wide-gap oxide of Ti, V, Nb, Ta, Mo or W, the gap in r²SCAN is typically 0 to 15% below the measured edge of absorption, by our tests.", "r²SCAN can choose the wrong magnetic order, or give one to a crystal that really has none."], "structure": {"origin_choice": 2, "cell": {"a": 5.25, "c": 11.139}, "sites": [["Gd", "4a", 0, 0.25, 0.125], ["Nb", "4b", 0, 0.25, 0.625], ["O", "16f", 0.1732, -0.0018, 0.2863]], "relaxed_in": "r²SCAN", "starting_structure": "a calculated one from the Open Quantum Materials Database"}, "values": {"sites": {"Gd": {"Vzz_1e21_V_per_m2": -4.37, "asymmetry": 0.0, "isotope": "155Gd", "quadrupole_coupling_size_MHz": 134, "highest_NQR_line_MHz": 67.2}, "Nb": {"Vzz_1e21_V_per_m2": 7.96, "asymmetry": 0.0, "Vzz_axis": "along c", "isotope": "93Nb", "quadrupole_coupling_size_MHz": 61.6, "highest_NQR_line_MHz": 10.3}, "O": {"Vzz_1e21_V_per_m2": 1.54, "asymmetry": 0.24, "isotope": "17O", "quadrupole_coupling_size_MHz": 0.951, "highest_NQR_line_MHz": 0.282}}}, "ground_state": {"method": "r²SCAN", "program": "dft", "energy_above_hull_meV_per_atom": 0, "magnetic_order": "antiferromagnetic"}, "notes_on_the_results": {"notes": ["By Löwdin's projections, Nb's d orbitals hold 3.10 electrons, and dxy + dx²−y² − (dxz + dyz)/2 − dz² is +0.06, with z along the axis of Vzz. These counts move charge from anions to cations, so they compare only between sites with like neighbours, and to about 0.03 electron. A positive imbalance makes Vzz more positive, but uneven p orbitals, which aren't counted, often outweigh it."]}, "run_times": {"this_property": ["r²SCAN single point with electric field gradients (12 atoms, 245 k-points, spin-polarised): 49 s on 4 vCPUs (AMD EPYC).", "r²SCAN single point (12 atoms, 245 k-points, spin-polarised): 65 s on 4 vCPUs (AMD EPYC).", "Together these used 7.6 vCPU-minutes."]}}